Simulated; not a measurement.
{"formula": "Si3N4", "space_group": "P31c", "property": "a dopant's or impurity's charge states, levels and formation energy", "of": {"defect": "K on Si's site", "site": ["Si", "6c", 0.082, 0.5124, 0]}, "series": ["Guests on Si's site in Si3N4 (P31c)", "K on Si's site in different crystals"], "results": {"r²SCAN": {"method": {"name": "r²SCAN supercell at one k-point, searched from several starting structures in PBEsol, corrected for its size, and set against HSE06's band edges, with the energies of the states that are stable or nearly so from a larger supercell of 168 atoms", "program": "VASP 6.6.1 for the supercells and the alignment of the band edges, and our DFT code for the host's permittivities, gap in HSE06 and competing phases, with our own scripts for the search, the relaxations and the size correction", "known_error": "As it's run here, against 16 measured levels of s and p elements on a site (12 in Si or Ge), this method was 0.09 eV off on average, or 7% of the gap (34% at worst), where guessing mid-gap is 31% off. That passed our mark. It gave no value for 2 more. The tests of the method as it's run here weren't blind: the calculation, and our rules for which values count, were refined after results on those cases had been seen, though nothing was fitted to them. Formation energies were checked only for 8 interstitial 3d metals in Si, and were 0.43 eV (16%) from measured ones on average, and mostly too low.", "formation_energies": "They are VASP's, all lowered by 0.03 eV, which is our DFT code's difference from it on single points at a charge of −1, each with its own elements. That is because VASP's PAW files here are lighter."}, "values": {"host_band_gap_in_HSE06_eV": 6.13, "stable_charges": [0, -1, -2, -3], "further_charges_may_be_stable": true, "transition_levels": [{"charges": "0/-1", "above_valence_band_eV": 1.38, "below_conduction_band_eV": 4.75}, {"charges": "-1/-2", "above_valence_band_eV": 3.14, "below_conduction_band_eV": 2.99}, {"charges": "-2/-3", "above_valence_band_eV": 3.48, "below_conduction_band_eV": 2.66}], "formation_energy_with_fermi_level_at_valence_band_top_eV": {"0": 7.4, "-1": 8.79, "-2": 11.93, "-3": 15.4}, "formation_energy_with_fermi_level_in_mid_gap_eV": 5.72, "growth_for_these_energies": {"favours_the_defect": "most", "chemical_potentials_from_elements_at_0_K_eV": {"K": -0.49, "Si": -1.6}, "in_equilibrium_with": ["N₂ gas at 1000 K and 1 bar", "solid KSi₂N₃ (structure by analogy)"]}, "unpaired_electrons": {"0": 1, "-1": 0, "-2": 1, "-3": 0}, "capture_of_a_carrier": {"charge_before": -2, "captures": "hole", "zero_phonon_line_eV": 3.14, "relaxation_energy_eV": 1.97, "mean_phonon_energy_meV": 26, "huang_rhys_factor": 77.4, "classical_barrier_to_nonradiative_capture_eV": 0.17, "emission_peak_if_radiative_eV": 1.17, "emission_width_at_300_K_eV": 0.78}}, "bader_charges": {"method": "Bader's partition of r²SCAN's density in our DFT code, on VASP's structures and spins, in units of e. They are usually much smaller than formal charges.", "by_the_cell's_charge": {"+1": {"guest": 0.77, "atom_that_it_replaces": 3.21, "nearest_neighbours": [{"element": "Si", "count": 4, "mean_charge": 3.21, "in_the_perfect_crystal": 3.21}, {"element": "N", "count": 10, "mean_charge": -2.25, "in_the_perfect_crystal": -2.41}]}, "0": {"guest": 0.77, "atom_that_it_replaces": 3.21, "nearest_neighbours": [{"element": "Si", "count": 1, "mean_charge": 3.21, "in_the_perfect_crystal": 3.22}, {"element": "N", "count": 8, "mean_charge": -2.32, "in_the_perfect_crystal": -2.41}]}, "−1": {"guest": 0.76, "atom_that_it_replaces": 3.21, "nearest_neighbours": [{"element": "Si", "count": 3, "mean_charge": 3.2, "in_the_perfect_crystal": 3.21}, {"element": "N", "count": 7, "mean_charge": -2.38, "in_the_perfect_crystal": -2.41}]}, "−2": {"guest": 0.76, "atom_that_it_replaces": 3.21, "nearest_neighbours": [{"element": "Si", "count": 3, "mean_charge": 3.2, "in_the_perfect_crystal": 3.21}, {"element": "N", "count": 7, "mean_charge": -2.37, "in_the_perfect_crystal": -2.41}]}, "−3": {"guest": 0.75, "atom_that_it_replaces": 3.21, "nearest_neighbours": [{"element": "Si", "count": 3, "mean_charge": 3.2, "in_the_perfect_crystal": 3.21}, {"element": "N", "count": 7, "mean_charge": -2.38, "in_the_perfect_crystal": -2.41}]}}}, "second_code": {"method": "Our DFT code repeated the stable states in r²SCAN as single points on VASP's structures and spins, with its own PAW files and its own energies of the elements. It then searched each for a lower electronic state, with the spin free and the atoms held. The structures, the band edges, any change in a larger supercell and any hydrogen-like estimate are taken from the first calculation, so those aren't checked.", "levels_above_valence_band": {"(0/−1)": {"VASP_eV": 1.38, "dft_eV": 1.35, "difference_as_percent_of_the_gap": -0.5}, "(−1/−2)": {"VASP_eV": 3.14, "dft_eV": 3.15, "difference_as_percent_of_the_gap": 0.1}, "(−2/−3)": {"VASP_eV": 3.48, "dft_eV": 3.42, "difference_as_percent_of_the_gap": -1.0}}, "formation_energy_from_the_elements_in_mid_gap": {"VASP_eV": 6.86, "dft_eV": 6.83, "difference_as_percent": -0.5}, "search_by_charge": {"+1": "It found no state more than 0.05 eV lower.", "0": "It found no state more than 0.05 eV lower.", "−1": "It found no state more than 0.05 eV lower.", "−2": "It found no state more than 0.05 eV lower.", "−3": "It found no state more than 0.05 eV lower."}}, "g0w0": {"method": "Our DFT code ran G₀W₀ from r²SCAN, without spin–orbit coupling, on the host's own cell, with a k-mesh of 3×2×2, and on the defect's closed shells, with the supercell's 84 sites and one k-point. A closed shell's quasiparticle gives the level with the atoms held, and our own code corrects that for the cell's size, taking its charge as a point. VASP's energy of the relaxation that follows is added where an electron leaves, and subtracted where one arrives. A level that takes several electrons at once is the mean of its steps. These levels weren't converged in the cell's size or checked against measurements, and a d or f level can depend strongly on the functional from which G₀W₀ starts.", "host's_gap_eV": 6.94, "levels": {"(0/−1)": {"r²SCAN's_level_as_percent_of_HSE06's_gap": 23, "G₀W₀'s_level_above_its_valence_band_eV": 1.33, "as_percent_of_its_gap": 19, "steps": [{"from_charge": -1, "to_charge": 0, "G₀W₀'s_level_with_the_atoms_held_eV": 0.91, "r²SCAN's_relaxation_energy_eV": 0.42, "change_in_a_larger_supercell_eV": -0.01}]}, "(−1/−2)": {"r²SCAN's_level_as_percent_of_HSE06's_gap": 51, "G₀W₀'s_level_above_its_valence_band_eV": 3.83, "as_percent_of_its_gap": 55, "steps": [{"from_charge": -1, "to_charge": -2, "G₀W₀'s_level_with_the_atoms_held_eV": 7.12, "r²SCAN's_relaxation_energy_eV": 3.24, "change_in_a_larger_supercell_eV": -0.05}]}, "(−2/−3)": {"r²SCAN's_level_as_percent_of_HSE06's_gap": 57, "G₀W₀'s_level_above_its_valence_band_eV": 3.68, "as_percent_of_its_gap": 53, "steps": [{"from_charge": -3, "to_charge": -2, "G₀W₀'s_level_with_the_atoms_held_eV": 2.95, "r²SCAN's_relaxation_energy_eV": 0.82, "change_in_a_larger_supercell_eV": -0.1}]}}}}, "HSE06": {"method": {"name": "HSE06 supercell at one k-point, with the atoms relaxed from where r²SCAN left them after a search in PBEsol, and corrected for its size, with r²SCAN's changes of energy in a larger supercell of 168 atoms", "program": "Our DFT code, after the semilocal runs in VASP 6.6.1, with our own scripts for the search, the relaxations and the size correction", "known_error": "As it's run here, against 18 measured levels of s and p elements on a site (13 in Si or Ge), this method was 0.08 eV off on average, or 9% of the gap (36% at worst), and mostly too high, where guessing mid-gap is 32% off. That passed our mark. The tests of the method as it's run here weren't blind: the calculation, and our rules for which values count, were refined after results on those cases had been seen, though nothing was fitted to them."}, "values": {"host_band_gap_eV": 6.13, "stable_charges": null, "transition_levels": [{"charges": "+1/0", "above_valence_band_eV": null, "below_conduction_band_eV": null}, {"charges": "0/-1", "above_valence_band_eV": 1.2, "below_conduction_band_eV": 4.93}, {"charges": "-1/-3", "above_valence_band_eV": 3.35, "below_conduction_band_eV": 2.78}]}}, "DD-RSH-CAM": {"method": {"name": "DD-RSH-CAM supercell at one k-point, with the atoms relaxed from where r²SCAN left them after a search in PBEsol, and corrected for its size, with r²SCAN's changes of energy in a larger supercell of 168 atoms", "program": "Our DFT code, after the semilocal runs in VASP 6.6.1, with our own scripts for the search, the relaxations and the size correction", "known_error": "As it's run here, against 16 measured levels of s and p elements on a site (13 in Si or Ge), this method was 0.10 eV off on average, or 10% of the gap (42% at worst), and mostly too high, where guessing mid-gap is 31% off. That passed our mark. It gave no value for 2 more. The tests of the method as it's run here weren't blind: the calculation, and our rules for which values count, were refined after results on those cases had been seen, though nothing was fitted to them."}, "values": {"host_band_gap_eV": 7.26, "stable_charges": null, "transition_levels": [{"charges": "+1/0", "above_valence_band_eV": null, "below_conduction_band_eV": null}, {"charges": "0/-1", "above_valence_band_eV": 1.97, "below_conduction_band_eV": 5.29}, {"charges": "-1/-2", "above_valence_band_eV": 4.06, "below_conduction_band_eV": 3.2}, {"charges": "-2/-3", "above_valence_band_eV": 4.14, "below_conduction_band_eV": 3.12}], "capture_of_a_carrier": {"charge_before": -2, "captures": "hole", "zero_phonon_line_eV": 4.06, "relaxation_energy_eV": 3.11, "mean_phonon_energy_meV": 34, "huang_rhys_factor": 91.1, "classical_barrier_to_nonradiative_capture_eV": 0.07, "emission_peak_if_radiative_eV": null, "emission_width_at_300_K_eV": null}}}}, "formation_energy_from_the_elements_in_mid_gap": {"about": "The guest comes from its element at 0 K, and any atom that it replaces returns to its own, so no compound limits their chemical potentials. The Fermi level is in the middle of HSE06's gap, and each method has its own lowest charge there. The elements have r²SCAN's structures and magnetic orders in each method, but for weak moments and moves worth under 0.05 eV, and any change that r²SCAN found in a larger supercell is added in each. Unless it's noted otherwise, the r²SCAN and rev-vdW-DF2 values are VASP's, shifted by our DFT code's difference from it on single points in r²SCAN. The HSE06 value comes from the same code and supercells as its levels, with no dispersion forces. The rev-vdW-DF2 value comes from single points in VASP on r²SCAN's structures and spins, at each charge within 0.5 eV of the lowest in r²SCAN. HSE06's and rev-vdW-DF2's formation energies haven't been checked against measurements.", "r²SCAN": {"program": "VASP, shifted towards our DFT code", "charge": -1, "energy_eV": 6.83}, "HSE06": {"no_value": "It isn't settled in this method."}, "rev-vdW-DF2": {"program": "VASP, shifted towards our DFT code", "charge": -1, "energy_eV": 6.4}, "agreement": {"on_the_sign": "they agree", "spread_eV": 0.43, "spread_as_percent_of_the_mean_size": 7}}, "explaining_quantities": {"about": "These are for the first supercell, and the charges that came out stable, except those whose energy is only an estimate. Each functional relaxes from the last one's structure, and stops once it's predicted to gain under 8 meV more (16 in r²SCAN, after its first step), so distances may be a few hundredths of an Å off its own minimum, or still the last one's. One k-point can split bonds that should be equal, by as much as 6% for a soft centre in a narrow gap, and so a splitting of that size doesn't show a real distortion. A guest's move off its site may be false too. Orbitals are Kohn–Sham ones at the supercell's one k-point, which misses the band edges, and count from that functional's own valence-band top with no correction for the cell's charge, so they aren't transition levels. The nearest atoms needn't all be bonded.", "host_band_edges_on_r²SCAN's_structure_with_the_mean_potentials_aligned": {"r²SCAN": {"valence_band_top_eV": 0.0, "conduction_band_bottom_eV": 5.33}, "HSE06": {"valence_band_top_eV": -0.71, "conduction_band_bottom_eV": 5.42}}, "host_static_permittivity_in_r²SCAN_principal_values": [7.6, 7.8, 7.8], "r²SCAN": {"moments_and_shares": "within VASP's atomic spheres", "nearest_atoms_of_the_replaced_atom_Å": {"N": [1.73, 1.74, 1.74, 1.75]}, "by_charge": {"+1": {"is_settled": false, "nearest_atoms_Å": {"N": [2.52, 2.63, 2.66, 2.72, 2.72, 2.8, 2.8, 2.8], "Si": [2.84, 2.92, 2.94, 3.02]}, "guest_off_its_site_Å": 2.92, "largest_move_of_a_host_atom_Å": 0.98, "the_cell's_moment_μB": 2, "moment_on_the_guest_μB": 0.0, "highest_filled_orbital": {"eV": -0.07, "percent_on_the_guest": 1}, "lowest_empty_orbital": {"eV": 0.68, "percent_on_the_guest": 0}}, "0": {"nearest_atoms_Å": {"N": [2.49, 2.5, 2.65, 2.7, 2.75, 2.8, 2.89], "Si": [3.04, 3.04, 3.04]}, "guest_off_its_site_Å": 2.39, "largest_move_of_a_host_atom_Å": 0.94, "the_cell's_moment_μB": 1, "moment_on_the_guest_μB": 0.0, "highest_filled_orbital": {"eV": 0.22, "percent_on_the_guest": 2}, "lowest_empty_orbital": {"eV": 0.56, "percent_on_the_guest": 1}}, "-1": {"nearest_atoms_Å": {"N": [2.49, 2.53, 2.68, 2.69, 2.69, 2.71, 2.95, 3.09], "Si": [2.99, 3.0, 3.0, 3.1]}, "guest_off_its_site_Å": 2.32, "largest_move_of_a_host_atom_Å": 0.94, "the_cell's_moment_μB": 0, "highest_filled_orbital": {"eV": 0.5, "percent_on_the_guest": 2}, "lowest_empty_orbital": {"eV": 4.9, "percent_on_the_guest": 0}}, "-2": {"nearest_atoms_Å": {"N": [2.51, 2.51, 2.67, 2.69, 2.69, 2.71, 2.98, 3.13], "Si": [2.97, 2.98, 3.0, 3.11]}, "guest_off_its_site_Å": 2.27, "largest_move_of_a_host_atom_Å": 0.47, "the_cell's_moment_μB": 1, "moment_on_the_guest_μB": 0.0, "highest_filled_orbital": {"eV": 0.59, "percent_on_the_guest": 1}, "lowest_empty_orbital": {"eV": 2.47, "percent_on_the_guest": 0}}, "-3": {"nearest_atoms_Å": {"N": [2.49, 2.52, 2.54, 2.66, 2.73, 2.75, 2.89, 3.06], "Si": [2.98, 2.99, 3.03, 3.05]}, "guest_off_its_site_Å": 2.37, "largest_move_of_a_host_atom_Å": 0.31, "the_cell's_moment_μB": 0, "highest_filled_orbital": {"eV": 1.64, "percent_on_the_guest": 0}, "lowest_empty_orbital": {"eV": 5.77, "percent_on_the_guest": 4}}}}, "HSE06": {"moments_and_shares": "Hirshfeld's and Voronoi's, in our DFT code", "nearest_atoms_of_the_replaced_atom_Å": {"N": [1.73, 1.74, 1.74, 1.75]}, "by_charge": {"+1": {"is_settled": false, "nearest_atoms_Å": {"N": [2.52, 2.64, 2.66, 2.71, 2.72, 2.79, 2.8, 2.8], "Si": [2.84, 2.92, 2.93, 3.02]}, "guest_off_its_site_Å": 2.92, "largest_move_of_a_host_atom_Å": 0.98, "the_cell's_moment_μB": 2, "moment_on_the_guest_μB": 0.01, "highest_filled_orbital": {"eV": -0.08, "percent_on_the_guest": 0}, "lowest_empty_orbital": {"eV": 1.74, "percent_on_the_guest": 0}}, "0": {"is_settled": false, "nearest_atoms_Å": {"N": [2.49, 2.51, 2.64, 2.69, 2.74, 2.88, 2.92, 3.02], "Si": [2.99, 3.02, 3.05, 3.08]}, "guest_off_its_site_Å": 2.39, "largest_move_of_a_host_atom_Å": 0.95, "the_cell's_moment_μB": 1, "moment_on_the_guest_μB": 0.01, "highest_filled_orbital": {"eV": 0.3, "percent_on_the_guest": 2}, "lowest_empty_orbital": {"eV": 1.76, "percent_on_the_guest": 2}}, "-1": {"is_settled": false, "nearest_atoms_Å": {"N": [2.51, 2.51, 2.67, 2.68, 2.69, 2.7, 2.95, 3.11], "Si": [2.99, 2.99, 3.0, 3.11]}, "guest_off_its_site_Å": 2.3, "largest_move_of_a_host_atom_Å": 0.95, "the_cell's_moment_μB": 0, "highest_filled_orbital": {"eV": 0.43, "percent_on_the_guest": 1}, "lowest_empty_orbital": {"eV": 5.95, "percent_on_the_guest": 0}}, "-3": {"is_settled": false, "nearest_atoms_Å": {"N": [2.47, 2.52, 2.54, 2.68, 2.73, 2.74, 2.9, 3.07], "Si": [2.98, 3.0, 3.03, 3.07]}, "guest_off_its_site_Å": 2.36, "largest_move_of_a_host_atom_Å": 0.32, "the_cell's_moment_μB": 0, "highest_filled_orbital": {"eV": 1.54, "percent_on_the_guest": 0}, "lowest_empty_orbital": {"eV": 6.57, "percent_on_the_guest": 1}}}}, "DD-RSH-CAM": {"moments_and_shares": "Hirshfeld's and Voronoi's, in our DFT code", "nearest_atoms_of_the_replaced_atom_Å": {"N": [1.73, 1.74, 1.74, 1.75]}, "by_charge": {"+1": {"is_settled": false, "nearest_atoms_Å": {"N": [2.52, 2.64, 2.66, 2.72, 2.72, 2.79, 2.8, 2.81], "Si": [2.84, 2.92, 2.93, 3.02]}, "guest_off_its_site_Å": 2.92, "largest_move_of_a_host_atom_Å": 0.98, "the_cell's_moment_μB": 2, "moment_on_the_guest_μB": 0.01, "highest_filled_orbital": {"eV": -0.09, "percent_on_the_guest": 0}, "lowest_empty_orbital": {"eV": 3.22, "percent_on_the_guest": 0}}, "0": {"is_settled": false, "nearest_atoms_Å": {"N": [2.5, 2.51, 2.65, 2.69, 2.74, 2.89, 2.93, 3.04], "Si": [2.99, 3.02, 3.06, 3.08]}, "guest_off_its_site_Å": 2.37, "largest_move_of_a_host_atom_Å": 0.95, "the_cell's_moment_μB": 1, "moment_on_the_guest_μB": 0.01, "highest_filled_orbital": {"eV": 0.31, "percent_on_the_guest": 2}, "lowest_empty_orbital": {"eV": 3.29, "percent_on_the_guest": 2}}, "-1": {"is_settled": false, "nearest_atoms_Å": {"N": [2.51, 2.51, 2.67, 2.69, 2.7, 2.71, 2.97], "Si": [2.98, 3.0, 3.0, 3.12, 3.13]}, "guest_off_its_site_Å": 2.28, "largest_move_of_a_host_atom_Å": 0.96, "the_cell's_moment_μB": 0, "highest_filled_orbital": {"eV": 0.45, "percent_on_the_guest": 1}, "lowest_empty_orbital": {"eV": 7.1, "percent_on_the_guest": 0}}, "-2": {"is_settled": false, "nearest_atoms_Å": {"N": [2.5, 2.52, 2.66, 2.69, 2.71, 2.71, 3.0], "Si": [2.97, 2.97, 3.01]}, "guest_off_its_site_Å": 2.24, "largest_move_of_a_host_atom_Å": 0.48, "the_cell's_moment_μB": 1, "moment_on_the_guest_μB": 0.0, "highest_filled_orbital": {"eV": 0.53, "percent_on_the_guest": 1}, "lowest_empty_orbital": {"eV": 4.98, "percent_on_the_guest": 0}}, "-3": {"is_settled": false, "nearest_atoms_Å": {"N": [2.48, 2.51, 2.53, 2.68, 2.73, 2.75, 2.91, 3.09], "Si": [2.98, 3.0, 3.02, 3.07]}, "guest_off_its_site_Å": 2.35, "largest_move_of_a_host_atom_Å": 0.33, "the_cell's_moment_μB": 0, "highest_filled_orbital": {"eV": 1.59, "percent_on_the_guest": 0}, "lowest_empty_orbital": {"eV": 7.7, "percent_on_the_guest": 1}}}}}, "structure": {"host": {"relaxed_in": "r²SCAN", "relaxed_by": "our DFT code", "cell": {"a": 7.753, "c": 5.62}, "sites": [["Si", "6c", 0.082, 0.5124, 0], ["Si", "6c", 0.0863, 0.8328, 0.2922], ["N", "2a", 0, 0, 0.2929], ["N", "2b", "1/3", "2/3", 0.9444], ["N", "6c", 0.0034, 0.6852, 0.0387], ["N", "6c", 0.0456, 0.3902, 0.2727]], "starting_structure": "a calculated one from the Materials Project"}, "defect_in_r²SCAN": {"supercell_vectors_Å": [[3.876, -6.714, 5.62], [-7.753, 0.0, 5.62], [-3.876, -6.714, -5.62]], "the_16_nearest_atoms_from_the_guest_by_charge_Å": {"+1, not settled": [["N", 0.67, 0.82, 2.28], ["N", 1.32, -2.27, -0.2], ["N", -2.65, 0.17, -0.21], ["N", 1.42, 2.31, -0.16], ["N", -1.14, -1.82, -1.68], ["N", -1.53, -2.14, 0.96], ["N", 2.27, 0.01, -1.65], ["N", -1.0, 2.03, -1.65], ["Si", -2.35, -1.54, -0.44], ["Si", 2.66, -1.14, -0.4], ["Si", -0.21, 2.91, -0.35], ["Si", -0.86, 1.52, 2.46], ["N", -1.09, 2.61, 1.13], ["N", 2.82, -0.35, 1.16], ["Si", 1.76, -0.53, 2.51], ["Si", 0.37, -2.72, -1.57]], "0": [["N", -0.36, -0.2, 2.45], ["N", 1.91, -0.27, -1.6], ["N", -1.47, 1.7, -1.4], ["N", 1.07, -2.48, 0.05], ["N", 1.1, 2.52, -0.03], ["N", 2.33, 0.14, 1.55], ["N", -1.37, -2.11, -1.41], ["N", -2.99, -0.28, 0.07], ["Si", 0.01, 2.68, -1.36], ["Si", 1.22, 0.47, 2.75], ["Si", -2.68, 1.43, -0.16], ["Si", 1.92, -1.92, -1.37], ["Si", -0.58, -3.02, -0.15], ["N", -2.0, 1.96, 1.37], ["N", -0.33, -0.19, -3.23], ["Si", 1.27, 0.46, -2.97]], "-1": [["N", -0.44, -0.22, 2.44], ["N", 1.9, -0.27, -1.65], ["N", 2.21, 0.1, 1.51], ["N", 0.99, -2.5, 0.01], ["N", -1.55, 1.68, -1.42], ["N", 1.02, 2.51, -0.05], ["N", -1.45, -2.13, -1.43], ["Si", 1.18, 0.44, 2.71], ["Si", -0.07, 2.66, -1.39], ["Si", 1.84, -1.9, -1.42], ["N", -3.07, -0.3, 0.05], ["Si", -2.75, 1.4, -0.18], ["Si", -0.65, -3.04, -0.17], ["N", -2.08, 1.93, 1.36], ["Si", 1.2, 0.41, -2.97], ["N", -0.41, -0.22, -3.27]], "-2": [["N", -0.47, -0.24, 2.45], ["N", 1.88, -0.3, -1.64], ["N", 2.19, 0.05, 1.53], ["N", -1.57, 1.67, -1.41], ["N", 0.95, -2.52, 0.03], ["N", 1.01, 2.52, -0.05], ["Si", -0.06, 2.65, -1.35], ["N", -1.5, -2.15, -1.41], ["Si", 1.14, 0.43, 2.72], ["Si", 1.81, -1.92, -1.42], ["Si", -2.78, 1.39, -0.17], ["N", -3.11, -0.32, 0.06], ["Si", -0.69, -3.05, -0.16], ["N", -2.13, 1.92, 1.38], ["Si", 1.18, 0.41, -2.94], ["N", -0.44, -0.24, -3.24]], "-3": [["N", 0.73, 2.38, 0.08], ["N", -0.41, -0.14, 2.48], ["N", 1.93, -0.25, -1.62], ["N", 1.02, -2.46, 0.04], ["N", 2.24, 0.07, 1.57], ["N", -1.57, 1.74, -1.42], ["N", -1.43, -2.08, -1.4], ["Si", 1.87, -1.86, -1.4], ["Si", -0.06, 2.7, -1.29], ["Si", 1.21, 0.52, 2.73], ["Si", -0.62, -2.98, -0.14], ["N", -3.05, -0.24, 0.08], ["Si", -2.73, 1.48, -0.15], ["Si", 1.24, 0.5, -2.91], ["N", -2.12, 2.01, 1.41], ["N", -0.38, -0.16, -3.22]]}}}, "notes": {"on all the methods": ["Charges from +1 to −3 were calculated, in a supercell of 84 atoms whose images lie 9.6 Å apart. There, at one mean-value k-point, away from Γ, VASP relaxed 141 defect structures with PBEsol, and then, with r²SCAN, the best at each charge that the defect held. A relaxation stops, often at its first step in the second functional, once it is predicted to gain under 4 meV more in the first or 8 meV in the second (16 after its first step), and that gain is counted. One that runs out of steps may have up to 50 meV left. The size correction (after Kumagai and Oba) uses a static permittivity of 7.6 to 7.8 by axis. Of the structures in PBEsol, 52 began from random distortions on the reported site, at charges of +1, 0, −1, −2 and −3, and one of these came to no usable end. Where PBEsol left other forms near the best there, the lowest few were relaxed in r²SCAN too. That stage found no clearly lower state that is counted. Each of two sites of Si had its own search through the charges. The numbers here are for the site Si1, on which the defect costs least in r²SCAN, to within 0.05 eV, at a charge of 0.", "The levels on the other site are only for information, and are from r²SCAN's energies in the first supercell, counted from HSE06's valence-band top.", "This K has no valence electron left to give once the defect's charge is −3, so at −1 the further holes are on the host's atoms.", "Only the nearest neighbours are listed, so longer bonds may be left out.", "An element's sites are numbered in the order in which the structure lists them.", "Every value leaves out spin–orbit coupling, which in r²SCAN hardly changes the host's gap.", "The host was relaxed with its symmetry kept. On a coarser k-mesh that both codes took, VASP's gap with the supercell's PAW files differs from our DFT code's in HSE06 by +0.006 eV (+0.1%), and in DD-RSH-CAM by +0.043 eV (+0.6%). The conduction-band bottom is set by our DFT code's gap, so depths below it from VASP's cells would change by as much against VASP's own.", "DD-RSH-CAM's share of exact exchange comes from the electronic permittivity in r²SCAN, and wasn't made self-consistent. Fitted to the screening in the random-phase approximation on r²SCAN's bands, its inverse range is 1.46 Å⁻¹.", "The search can still miss a lower structure. In 91 settled defects of a random sample, twelve further random starting structures at each charge that they held lowered the least energy at some Fermi level by over 0.1 eV in 11, in r²SCAN's first supercell. The median of those falls was 0.4 eV (17% of the gap), and the largest 1.9 eV. Counting unstable charges too, 27 of 424 states fell by over 0.1 eV. This record's values include no such further random structures.", "To scale any error here, 0.1 eV is 1.6% of this crystal's gap in HSE06. The tests and other runs of ours that the methods' notes cite mostly used earlier builds of the programs."], "on r²SCAN": ["Aligned by the mean electrostatic potential, HSE06's valence-band top lies 0.71 eV below r²SCAN's, and its conduction-band bottom 0.09 eV above r²SCAN's, whose gap is 5.33 eV with the supercell's settings. Unless it is said below, a deep level stays put while those edges move, so its depth changes by that edge's shift.", "With r²SCAN, VASP also relaxed the states that are stable or nearly so in a larger supercell, of 168 atoms whose images lie 13.4 Å apart, and corrected them likewise. That changed their energies by −0.10 eV at +1, −0.03 eV at 0, −0.03 eV at −1, −0.08 eV at −2 and −0.18 eV at −3. The results include those changes, while the structures and the relaxation that follows a capture are the first cell's. Any other charge takes the change of the nearest one that was repeated. Counting from the valence-band top, the first cell alone gave (+1/0) at 0.50 eV; (0/−1) at 1.39 eV; (−1/−2) at 3.19 eV; (−2/−3) at 3.57 eV. Not all of that is settled.", "At a charge of −3, it has 7 N at 2.49 to 2.89 Å and 3 Si at 2.98 to 3.03 Å, where Si had 4 N at 1.74 Å and 3 Si at 2.95 to 3.10 Å (of which 1 N is now 4.24 Å away), and lies 2.4 Å off the site. At a charge of −2, with one unpaired electron and 73% of the atoms' spin on one N, it has 7 N at 2.51 to 2.98 Å and 3 Si at 2.98 Å, where Si had 4 N at 1.74 Å and 3 Si at 2.95 to 3.10 Å (of which 1 N is now 4.21 Å away), and lies 2.3 Å off the site. At a charge of −1, it has 7 N at 2.49 to 2.95 Å and 3 Si at 3.00 Å, where Si had 4 N at 1.74 Å and 3 Si at 2.95 to 3.10 Å (of which 1 N is now 4.90 Å away), and lies 2.3 Å off the site, and one N atom has moved 0.9 Å away from the defect's site, and two N have formed a bond of 1.51 Å. At a charge of +1, with two unpaired electrons and 72% of the atoms' spin on two N, it has 10 N at 2.52 to 3.07 Å and 4 Si at 2.84 to 3.02 Å, where Si had 4 N at 1.74 Å and 2 Si at 2.95 to 3.02 Å (of which 2 N are now 3.50 to 4.64 Å away), and lies 2.9 Å off the site, and one N atom has moved 1.0 Å away from the defect's site, and two N have formed a bond of 1.50 Å.", "At a charge of −2 the defect can capture a hole from the valence-band top, which frees 3.14 eV. The atoms then move, by 4.1 amu^½ Å in mass-weighted distance, and give 1.97 eV to phonons, so the emission peaks at 1.17 eV. Of that relaxation, 0.23 eV is the correction for the cell's size, mostly for the ions' polarisation beyond it. The motion and its forces are only those within the cell. By the forces that set off that motion, the phonons' mean energy is 26 meV, and so the Huang–Rhys factor is 77. That makes the band 0.53 eV wide at half its height in the cold, and 0.78 eV at 300 K. The two states' parabolas cross 0.17 eV up, which is the classical barrier to capture without light. Any error in HSE06's gap passes into these energies. Stiff modes rule the phonons' mean energy, so the Huang–Rhys factor is a lower bound. The hole is taken from its band's edge, though by this method it first traps itself in this crystal, by perhaps 0.29 eV, which would lower the zero-phonon line by as much. In our tests of an earlier version of this method in GaN, emission peaks were 0.15 to 0.9 eV too low, or 4 to 26% of its gap.", "At a charge of +1, but for the move of the valence-band top to HSE06's, holes are bound hardly more deeply than in the perfect crystal, if at all, and may lie on the host. So that charge isn't counted. Whether a charge more positive than 0 is stable isn't known, since that turns on an energy that this method can't give.", "These numbers aren't settled, and are only for information. With the Fermi level at the valence-band top, the formation energy came out at 6.83 eV at a charge of +1. Counted from the valence-band top, the runs put the level (+1/0) at 0.57 eV.", "N₂ is taken as no richer than at 1000 K and 1 bar, and all else is at 0 K. With the Fermi level less than 1.00 eV below the conduction-band bottom its energy is below zero, so it would form until it had pushed the Fermi level back.", "The supercell's shape and volume were held, and the strain around this K reaches its images, so the formation energies may be too high or too low.", "The size correction reaches 2.5 eV in the first supercell, so the energy at a charge of −3 is less sure. HSE06 often makes so wide a gap too narrow, by a few tenths of an eV or, in the widest, by over 2 eV, so levels may lie further from one edge or both than is given, and one just inside the true gap may be missed. The edges' error also passes into the formation energies of charged states, and of those with a shallow or localised carrier.", "The chemical potentials rest on energies at 0 K in r²SCAN, by our DFT code, of the elements, the host and any competing phases, each relaxed within its symmetry and searched for lower magnetic states in small cells. Those phases were picked from lists of known and predicted crystals by earlier calculations and learned potentials' estimates, so one may have been missed. Unmeasured cells that seem to be only the host with a little of the guest weren't counted.", "The potentials depend on a compound of which our lists have no measured structure. If it isn't really so stable, the defect would usually cost less.", "At a charge of −3, −2, −1, 0 and +1 it has moved so far that it is really an interstitial beside a vacancy."], "on HSE06": ["Our DFT code then relaxed the perfect cell and five of the defect's structures in HSE06, on the same lattice. The perfect cell's atoms moved by up to 0.01 Å, which gained 0.01 eV, and the defect's structures were given the same moves beforehand. The valence-band top and the gap of 6.13 eV are HSE06's by our DFT code for the crystal's own cell, whose atoms were relaxed likewise, but on a k-mesh and with its symmetry kept. That hardly changed the gap.", "The study in r²SCAN has these doubts. At a charge of +1, but for the move of the valence-band top to HSE06's, holes are bound hardly more deeply than in the perfect crystal, if at all, and may lie on the host. So that charge isn't counted. Whether a charge more positive than 0 is stable isn't known, since that turns on an energy that this method can't give. The hybrid started only from its structures, so a level beside a charge of +1 isn't settled here either.", "At each structure's end our DFT code searched for a lower electronic state, with the net spin free. The atoms were held in that search, so it can miss a state that is lower only once they have moved. For the states that count it found none more than 0.03 eV lower.", "With r²SCAN, VASP also relaxed the states that are stable or nearly so in a larger supercell, of 168 atoms whose images lie 13.4 Å apart, and corrected them likewise. That changed their energies by −0.10 eV at +1, −0.03 eV at 0, −0.03 eV at −1, −0.08 eV at −2 and −0.18 eV at −3. HSE06 wasn't run in that cell, and its energies at those charges are given the same changes. Any other charge takes the change of the nearest one that was repeated.", "As the Fermi level rises through the gap, the defect's charge seems to go from +1 to 0, then −1, then −3. (+1/0) isn't settled, and came out 0.41 eV above the valence-band top and 5.72 eV below the conduction-band bottom. (0/−1) lies 1.20 eV above the valence-band top and 4.93 eV below the conduction-band bottom. (−1/−3) lies 3.35 eV above the valence-band top and 2.78 eV below the conduction-band bottom. It takes more than one electron at once, but there the charge −2 lies 0.02 eV higher, so near that a negative U isn't shown.", "Counting from the valence-band top, the study from r²SCAN's energies, in the same gap, has (+1/0) at 0.57 eV; (0/−1) at 1.38 eV; (−1/−2) at 3.14 eV; (−2/−3) at 3.48 eV. Not all of that study's levels are settled.", "At a charge of −3, it has 7 N at 2.47 to 2.90 Å and 2 Si at 2.99 Å, where Si had 4 N at 1.74 Å and 2 Si at 2.96 to 3.10 Å (of which 1 N is now 4.22 Å away), and lies 2.4 Å off the site. At a charge of −1, it has 7 N at 2.51 to 2.95 Å and 3 Si at 2.99 Å, where Si had 4 N at 1.74 Å and 3 Si at 2.96 to 3.10 Å (of which 1 N is now 4.89 Å away), and lies 2.3 Å off the site, and one N atom has moved 1.0 Å away from the defect's site, and two N have formed a bond of 1.49 Å. At a charge of 0, with one unpaired electron and 67% of the atoms' spin on one N, it has 8 N at 2.49 to 3.02 Å and 2 Si at 2.99 to 3.02 Å, where Si had 4 N at 1.74 Å and 2 Si at 2.96 to 3.10 Å (of which 1 N is now 4.97 Å away), and lies 2.4 Å off the site, and one N atom has moved 1.0 Å away from the defect's site, and two N have formed a bond of 1.48 Å. At a charge of +1, with two unpaired electrons and 72% of the atoms' spin on two N, it has 10 N at 2.52 to 3.07 Å and 4 Si at 2.84 to 3.02 Å, where Si had 4 N at 1.74 Å and 2 Si at 2.94 to 3.02 Å (of which 2 N are now 3.50 to 4.66 Å away), and lies 2.9 Å off the site, and one N atom has moved 1.0 Å away from the defect's site, and two N have formed a bond of 1.49 Å.", "The defect's own relaxation in HSE06 gained 0.01 eV at +1, 0.17 eV at 0, 0.01 eV at −1, 0.01 eV at −2 and 0.01 eV at −3.", "The following capture's numbers are only for information, and aren't settled, since one of its two states isn't counted as stable. At a charge of −3 the defect can capture a hole from the valence-band top, which frees 3.33 eV. The atoms then move, by 3.2 amu^½ Å in mass-weighted distance, and give 1.01 eV to phonons, so the emission peaks at 2.32 eV. Of that relaxation, 0.32 eV is the correction for the cell's size, mostly for the ions' polarisation beyond it. The motion and its forces are only those within the cell. By the forces that set off that motion, the phonons' mean energy is 90 meV, and so the Huang–Rhys factor is 11. That makes the band 0.71 eV wide at half its height in the cold, and 0.73 eV at 300 K. The two states' parabolas cross 1.3 eV up, which is the classical barrier to capture without light. Any error in HSE06's gap passes into these energies. This capture is at the level (−2/−3), 3.33 eV above the valence-band top and 2.80 eV below the conduction-band bottom. That isn't among the levels above, since the state at a charge of −2 misses being stable by 0.02 eV where it comes nearest.", "HSE06 often makes so wide a gap too narrow, by a few tenths of an eV or, in the widest, by over 2 eV, so levels may lie further from one edge or both than is given, and one just inside the true gap may be missed.", "The search can miss holes that are trapped on separate anions, and the hybrid was given a further start for them only where its notes say so, on one choice of atoms. So a state with several holes may lie lower than any here, by some tenths of an eV or more, which would move or add levels on the valence band's side.", "At a charge of −3, −1, 0 and +1 it has moved so far that it is really an interstitial beside a vacancy."], "on DD-RSH-CAM": ["Our DFT code then relaxed the perfect cell and five of the defect's structures in DD-RSH-CAM, on the same lattice. The perfect cell's atoms moved by up to 0.02 Å, which gained 0.04 eV, and the defect's structures were given the same moves beforehand. The valence-band top and the gap of 7.26 eV are DD-RSH-CAM's by our DFT code for the crystal's own cell, whose atoms were relaxed likewise, but on a k-mesh and with its symmetry kept. That widened the gap by 0.02 eV. DD-RSH-CAM's share of exact exchange falls from 100% at short range to 25% at long range, which is the inverse of the crystal's electronic permittivity, and is half way between at 0.3 Å.", "The study in r²SCAN has these doubts. At a charge of +1, but for the move of the valence-band top to HSE06's, holes are bound hardly more deeply than in the perfect crystal, if at all, and may lie on the host. So that charge isn't counted. Whether a charge more positive than 0 is stable isn't known, since that turns on an energy that this method can't give. The hybrid started only from its structures, so a level beside a charge of +1 isn't settled here either.", "At each structure's end our DFT code searched for a lower electronic state, with the net spin free. The atoms were held in that search, so it can miss a state that is lower only once they have moved. For the states that count it found none more than 0.03 eV lower.", "With r²SCAN, VASP also relaxed the states that are stable or nearly so in a larger supercell, of 168 atoms whose images lie 13.4 Å apart, and corrected them likewise. That changed their energies by −0.10 eV at +1, −0.03 eV at 0, −0.03 eV at −1, −0.08 eV at −2 and −0.18 eV at −3. DD-RSH-CAM wasn't run in that cell, and its energies at those charges are given the same changes. Any other charge takes the change of the nearest one that was repeated.", "As the Fermi level rises through the gap, the defect's charge seems to go from +1 to 0, then −1, then −2, then −3. (+1/0) isn't settled, and came out 1.20 eV above the valence-band top and 6.06 eV below the conduction-band bottom. (0/−1) lies 1.97 eV above the valence-band top and 5.29 eV below the conduction-band bottom. (−1/−2) lies 4.06 eV above the valence-band top and 3.20 eV below the conduction-band bottom. (−2/−3) lies 4.14 eV above the valence-band top and 3.12 eV below the conduction-band bottom.", "Counting from the valence-band top, the study from r²SCAN's energies, in HSE06's gap of 6.1 eV, has (+1/0) at 0.57 eV; (0/−1) at 1.38 eV; (−1/−2) at 3.14 eV; (−2/−3) at 3.48 eV. That puts (+1/0) 5.56 eV, (0/−1) 4.75 eV, (−1/−2) 2.99 eV and (−2/−3) 2.66 eV below HSE06's conduction-band bottom. Not all of that study's levels are settled.", "At a charge of −3, it has 7 N at 2.48 to 2.91 Å and 3 Si at 2.98 to 3.02 Å, where Si had 4 N at 1.74 Å and 3 Si at 2.96 to 3.11 Å (of which 1 N is now 4.21 Å away), and lies 2.3 Å off the site. At a charge of −1, it has 7 N at 2.51 to 2.97 Å and 3 Si at 2.99 Å, where Si had 4 N at 1.74 Å and 3 Si at 2.96 to 3.11 Å (of which 1 N is now 4.88 Å away), and lies 2.3 Å off the site, and one N atom has moved 1.0 Å away from the defect's site, and two N have formed a bond of 1.49 Å. At a charge of 0, with one unpaired electron and 72% of the atoms' spin on one N, it has 8 N at 2.50 to 3.04 Å and 2 Si at 2.99 to 3.02 Å, where Si had 4 N at 1.74 Å and 2 Si at 2.96 to 3.11 Å (of which 1 N is now 4.96 Å away), and lies 2.4 Å off the site, and one N atom has moved 1.0 Å away from the defect's site, and two N have formed a bond of 1.49 Å. At a charge of +1, with two unpaired electrons and 75% of the atoms' spin on two N, it has 10 N at 2.52 to 3.07 Å and 4 Si at 2.84 to 3.02 Å, where Si had 4 N at 1.74 Å and 2 Si at 2.94 to 3.02 Å (of which 2 N are now 3.50 to 4.68 Å away), and lies 2.9 Å off the site, and one N atom has moved 1.0 Å away from the defect's site, and two N have formed a bond of 1.48 Å.", "The defect's own relaxation in DD-RSH-CAM gained 0.04 eV at +1, 0.33 eV at 0, 0.03 eV at −1, 0.03 eV at −2 and 0.02 eV at −3.", "At a charge of −2 the defect can capture a hole from the valence-band top, which frees 4.06 eV. The atoms then move, by 4.0 amu^½ Å in mass-weighted distance, and give 3.11 eV to phonons, so the emission peaks at 0.96 eV. Of that relaxation, 0.22 eV is the correction for the cell's size, mostly for the ions' polarisation beyond it. The motion and its forces are only those within the cell. By the forces that set off that motion, the phonons' mean energy is 34 meV, and so the Huang–Rhys factor is 91. That makes the band 0.77 eV wide at half its height in the cold, and 1.01 eV at 300 K. The two states' parabolas cross 0.07 eV up, which is the classical barrier to capture without light. Any error in DD-RSH-CAM's gap passes into these energies. Stiff modes rule the phonons' mean energy, so the Huang–Rhys factor is a lower bound. By these energies so much of what the capture frees goes to phonons that it would hardly give light, so its peak and width are only for information. This hybrid's light, as it's calculated here, wasn't checked against measurement.", "The charge −2 is stable by only 0.04 eV, which is within this method's error, so it may not be stable at all.", "The search can miss holes that are trapped on separate anions, and the hybrid was given a further start for them only where its notes say so, on one choice of atoms. So a state with several holes may lie lower than any here, by some tenths of an eV or more, which would move or add levels on the valence band's side.", "At a charge of −3, −2, −1, 0 and +1 it has moved so far that it is really an interstitial beside a vacancy."]}, "run_times": ["HSE06 single point, with a search for lower states, in our DFT code, 2 runs (84 atoms): 182 to 255 s each on 8 vCPUs (AMD EPYC).", "HSE06 relaxation, with a search for lower states, in our DFT code, 6 runs (84 atoms): 106 to 1,050 s each on 8 vCPUs (AMD EPYC, Intel Xeon).", "HSE06 band edges of the host in our DFT code (28 atoms): 16 s on 16 vCPUs (AMD EPYC).", "HSE06 relaxation of the host's own cell in our DFT code (28 atoms): 45 s on 8 vCPUs (AMD EPYC).", "HSE06 band edges of the host in our DFT code (28 atoms): 135 s on 8 vCPUs (Intel Xeon).", "DD-RSH-CAM single point, with a search for lower states, in our DFT code, 2 runs (84 atoms): 237 to 383 s each on 8 vCPUs (AMD EPYC, Intel Xeon).", "DD-RSH-CAM relaxation, with a search for lower states, in our DFT code, 6 runs (84 atoms): 117 to 3,543 s each on 8 vCPUs (AMD EPYC, Intel Xeon).", "DD-RSH-CAM band edges of the host in our DFT code (28 atoms): 34 s on 16 vCPUs (AMD EPYC).", "DD-RSH-CAM relaxation of the host's own cell in our DFT code (28 atoms): 90 s on 8 vCPUs (AMD EPYC).", "DD-RSH-CAM band edges of the host in our DFT code (28 atoms): 92 s on 8 vCPUs (AMD EPYC).", "HSE06 single point of a reference in our DFT code, 2 runs (1 to 2 atoms): 13 to 30 s each on 8 vCPUs (AMD EPYC).", "r²SCAN single point, with a search for lower states, in our DFT code, 6 runs (84 atoms): 33 to 124 s each on 8 vCPUs (AMD EPYC, Intel Xeon).", "r²SCAN single point of a reference in our DFT code, 2 runs (1 to 2 atoms): 3 to 5 s each on 8 vCPUs (AMD EPYC).", "G₀W₀ of the host in our DFT code (28 atoms): 11 s on 16 vCPUs (AMD EPYC).", "G₀W₀ of a doped supercell in our DFT code, 2 runs (84 atoms): 36 s each on 16 vCPUs (AMD EPYC)."]}